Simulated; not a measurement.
{"formula": "C4H8Br4O2Sn", "space_group": "Pbcn", "property": "Mössbauer parameters", "of": {"nucleus": "119Sn"}, "method": {"name": "r²SCAN+rVV10", "program": "dft", "known_error": "In our tests its isomer shifts missed 27 measured ones by 0.12 mm/s on average, and its splittings were typically a quarter off, and too large for tin(II)."}, "notes": ["The parameters are for atoms at rest. Velocities are for the γ ray of 23.87 keV. The splitting has the sign of eQVzz, for the excited level's tabulated quadrupole moment Q of −132 mb (Stone, IAEA, INDC(NDS)-0833, 2021).", "The isomer shift is against CaSnO₃ or SnO₂, from the density at the nucleus by a straight line that is fitted to the measured shifts of 27 sites. How well it ranks similar crystals hasn't been tested.", "Spin–orbit coupling is left out, which can move the gradients at and beside Sn. In our tests it moved some heavy elements' by next to nothing, and Bi's in Bi₂Se₃ by over half.", "The remaining notes are on the crystal's structure and ground state.", "The gap in r²SCAN+rVV10 is typically 20 to 30% too narrow, by our tests."], "structure": {"cell": {"a": 8.709, "b": 11.193, "c": 11.068}, "sites": [["Sn", "4c", 0, 0.2138, 0.25], ["H", "8d", 0.0212, 0.1223, 0.6244], ["H", "8d", 0.1487, 0.0477, 0.8237], ["H", "8d", 0.1921, 0.1528, 0.0203], ["H", "8d", 0.22, 0.0044, 0.5332], ["C", "8d", 0.0612, 0.0506, 0.8939], ["C", "8d", 0.1362, 0.0661, 0.0153], ["O", "8d", 0.0201, 0.0622, 0.1093], ["Br", "8d", 0.0155, 0.3608, 0.0768], ["Br", "8d", 0.213, 0.3234, 0.7714]], "relaxed_in": "r²SCAN+rVV10", "starting_structure": "a measured one from the Crystallography Open Database"}, "values": {"sites": {"Sn": {"isomer_shift_mm_per_s": 1.03, "quadrupole_splitting_mm_per_s": 0.89, "Vzz_1e21_V_per_m2": -9.84, "asymmetry": 0.75, "Vzz_axis": "towards a neighbouring Br"}}}, "ground_state": {"method": "r²SCAN+rVV10", "program": "dft", "energy_above_hull_meV_per_atom": 145, "magnetic_order": "none"}, "notes_on_the_results": {"notes": ["By Löwdin's projections, Sn's valence shell holds 1.13 s and 1.78 p electrons, of which the p orbital along the axis of Vzz holds 0.64 electrons, and the two across it 0.57 each on average. These counts move charge from anions to cations, so they compare only between sites with like neighbours, and to about 0.03 electron. In our tests an imbalance of under 0.2 electron followed the gradient poorly. In a few test crystals an s electron was worth about +3.6 mm/s of shift, and a p electron −0.4."]}, "run_times": {"this_property": ["r²SCAN+rVV10 single point with electric field gradients (76 atoms, 54 k-points): 38 s on 16 vCPUs (AMD EPYC).", "r²SCAN+rVV10 single point (76 atoms, 54 k-points): 55 s on 16 vCPUs (AMD EPYC).", "Together these used 25 vCPU-minutes."]}}